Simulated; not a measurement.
{"formula": "VCr3Mn4", "space_group": "Pmmm", "property": "plasma frequency and Fermi velocity", "method": {"name": "r²SCAN", "program": "The DFT code and BoltzTraP2 26.3.1", "known_error": "In our tests on 28 metals, its plasma frequencies missed the measured ones by 13% in the median and were mostly too high, most of all in the magnets Fe and FeSn, at 1.7 and 2.6 times the measured."}, "notes": ["BoltzTraP2 interpolated the bands from 14762 irreducible k-points. The sums over the Fermi surface are at 300 K, without spin–orbit coupling. The plasma frequency is Drude's, unscreened. All electrons are taken to have one mean free path λ, which isn't calculated. Correlations that make electrons heavier are left out.", "These are the figures of the magnetic order that is given, and can change much with that order.", "The remaining notes are on the crystal's structure and ground state.", "r²SCAN can give a metal moments that are too large, or that the real one lacks, and can choose the wrong order.", "r²SCAN's large moments on Cr or Mn made several metals' volumes over 5% too large in our tests."], "values": {"plasma_frequency_eV": 4.31, "rms_fermi_velocity_1e5_m_per_s": 4.73, "resistivity_times_mean_free_path_1e-16_ohm_m2": 13.5, "lowest_plasma_frequency_eV": 3.81, "highest_plasma_frequency_eV": 5.08, "resistivity_times_mean_free_path_along_best_axis_1e-16_ohm_m2": 9.39, "resistivity_times_mean_free_path_along_worst_axis_1e-16_ohm_m2": 17.6, "spin_polarisation_of_current_percent": 80}, "structure": {"cell": {"a": 3.05, "b": 4.277, "c": 8.555}, "sites": [["V", "1a", 0, 0, 0], ["Cr", "1c", 0, 0, 0.5], ["Cr", "2r", 0, 0.5, 0.2522], ["Mn", "1f", 0.5, 0.5, 0], ["Mn", "1h", 0.5, 0.5, 0.5], ["Mn", "2s", 0.5, 0, 0.2469]], "relaxed_in": "r²SCAN", "starting_structure": "a calculated one from the Alexandria database"}, "ground_state": {"method": "r²SCAN", "program": "dft", "energy_above_hull_meV_per_atom": 0, "magnetic_order": "ferrimagnetic"}, "notes_on_the_results": {"notes": ["The plasma frequency is 5.08 eV along a, 3.91 along b and 3.81 along c, with a root mean square of 4.31.", "The resistivity times λ is 9.39 × 10⁻¹⁶ Ω m² along a, 17.2 along b and 17.6 along c, with a harmonic mean of 13.5.", "The mean plasma frequency is 4.09 eV for the majority spin and 1.36 eV for the minority spin, which add in squares. In these sums the two spins have 0.32 and 0.12 states per eV and atom, with root-mean-square velocities of 5.29 and 2.82 × 10⁵ m/s. With one relaxation time, the current's spin polarisation is 80%, in favour of the majority spin."]}, "run_times": {"this_property": ["r²SCAN single point with band energies, 46 runs (8 atoms, 800 k-points, spin-polarised): from 12 s (bands at 615 k-points) to 63 s (bands at 593 k-points) on 16 vCPUs, summing to 22 min.", "BoltzTraP2, band interpolation and Boltzmann transport, 4 runs (8 atoms): from 13 s (16 bands, 130 irreducible k-points) to 48 s (15 bands, 2,046 irreducible k-points) on 4 vCPUs (AMD EPYC), summing to 95 s.", "BoltzTraP2, band interpolation and Boltzmann transport, 2 runs (8 atoms, 16 bands): 1.7 min (5,336 irreducible k-points) and 16 min (14,762 irreducible k-points) on 32 vCPUs (AMD EPYC).", "Together these used 15 vCPU-hours."]}}